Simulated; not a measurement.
{"formula": "BiPdS", "space_group": "P2_13", "property": "band gap", "method": {"name": "HSE06, without phonons or spin–orbit coupling, but for the values that name the coupling", "program": "dft", "known_error": "In our tests HSE06 closed several narrow gaps, of up to 0.3 eV, and an optical one of 0.75 eV. A zero can also be false where the real crystal has a lower symmetry."}, "notes": ["The calculation keeps the crystal's symmetry, so it could miss a gap that needs orbitals or charges to order, or atoms to pair."], "structure": {"cell": {"a": 6.347}, "sites": [["Bi", "4a", 0.1234, 0.1234, 0.1234], ["Pd", "4a", 0.7679, 0.7679, 0.7679], ["S", "4a", 0.3631, 0.3631, 0.3631]], "relaxed_in": "r²SCAN", "starting_structure": "a calculated one, made by putting other elements into a structure from the Materials Project or the Crystallography Open Database and relaxing it with the learned potential PET-OMat"}, "values": {"band_gap_eV": 0.0, "band_gap_with_spin_orbit_eV": 0.0}, "ground_state": {"method": "r²SCAN", "program": "dft", "energy_above_hull_meV_per_atom": 0, "band_gap_eV": 0.0, "band_gap_with_spin_orbit_eV": 0.0, "magnetic_order": "none"}, "notes_on_the_results": {"notes": ["When HSE06 is made self-consistent with spin–orbit coupling, there is still no gap."]}, "run_times": {"this_property": ["HSE06 single point with band energies (12 atoms, 54 k-points, bands at 3 k-points): 29 s on 16 vCPUs (AMD EPYC).", "HSE06 single point (12 atoms, 54 k-points): 17 s on 16 vCPUs (AMD EPYC).", "r²SCAN+SOC single point with band energies (12 atoms, 108 k-points, with a search for the band edges over many further k-points): 68 s on 4 vCPUs (AMD EPYC).", "HSE06+SOC single point with band energies (12 atoms, 54 k-points, bands at 2 k-points): 3.0 min on 32 vCPUs (AMD EPYC).", "Together these used 1.9 vCPU-hours."]}}